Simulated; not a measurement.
{"formula": "Cu3PSe3S", "space_group": "Cm", "property": "self-trapping of a carrier as a small polaron", "of": {"carrier": "electron"}, "method": {"name": "r²SCAN supercell at one k-point, searched from several distortions in PBEsol, with the carrier's self-interaction avoided by taking its energy from an orbital of the distorted, neutral cell and its forces from a run with a twentieth of it", "program": "VASP 6.6.1, with our DFT code for the permittivities", "known_error": "In 34 cases in oxides and halides, of which only three were free holes, it agreed with measurement on whether a carrier traps itself."}, "notes": ["A starting distortion around a single atom was calculated for Cu and P, and for no other element.", "Only a few of the crystal's bonds and sites were distorted, so a trap elsewhere isn't ruled out.", "The remaining notes are on the crystal's structure and ground state.", "r²SCAN puts Cu's and Ag's filled d levels too high, so such a compound's gap is typically 0.6 to 1.1 eV too narrow, and can close."], "values": {"trapping_energy_eV": 0.0}, "structure": {"cell": {"a": 7.631, "b": 7.695, "c": 6.525, "beta": 125.21}, "sites": [["Cu", "2a", 0, 0, 0], ["Cu", "4b", 0.0215, 0.2646, 0.5257], ["P", "2a", 0.5215, 0, 0.0083], ["Se", "2a", 0.1551, 0, 0.7593], ["Se", "4b", 0.1388, 0.2603, 0.2568], ["S", "2a", 0.6315, 0, 0.7748]], "relaxed_in": "r²SCAN", "starting_structure": "a calculated one from the Open Quantum Materials Database"}, "ground_state": {"method": "r²SCAN", "program": "our DFT code", "energy_above_hull_meV_per_atom": 11, "magnetic_order": "none"}, "notes_on_the_results": {"notes": ["The supercell has 48 atoms, and its images lie 10.1 Å apart. In that cell, at one mean-value k-point, away from Γ, VASP relaxed four starting distortions with PBEsol, in which none bound the electron, and then the likeliest of them with r²SCAN. In r²SCAN, at that k-point, the undistorted cell's lowest empty orbital is 46% on Se, 25% on Cu, 19% on P and 10% on S, counting only what lies within spheres about the atoms, which would miss much of it if it is s-like.", "No self-trapped electron was found. From the likeliest starting structure it spread too far to count as localised in both functionals, even when the forces that it exerts on the atoms were artificially increased. So the trapping energy is given as 0. A large polaron, wider than the cell, isn't ruled out.", "The remaining notes are on the crystal's structure and ground state.", "The crystal lies 11 meV per atom above another structure of this formula, one from our own calculations in space group Pmn2_1."]}, "run_times": {"this_property": ["Our DFT code, r²SCAN single point (8 atoms, 60 k-points): 7 s on 4 vCPUs (Intel Xeon 6975P-C).", "Our DFT code, r²SCAN DFPT permittivity and Born charges with their ground state (8 atoms, 60 k-points): 2.8 min on 16 vCPUs (AMD EPYC).", "Our DFT code, r²SCAN DFPT Γ-point phonons with their ground state (8 atoms, 60 k-points): 11 min on 16 vCPUs (AMD EPYC)."]}}